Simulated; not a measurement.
{"formula": "KBe2ScF8", "space_group": "C2/m", "property": "electric field gradients and quadrupole couplings", "method": {"name": "r²SCAN", "program": "dft", "known_error": "In our tests on 74 crystals, 83 quadrupole couplings of various elements lay typically 10% from the measured ones, and within 25% four times in five, though small ones can be far off."}, "notes": ["The gradients are for atoms at rest. Vzz is the tensor's principal value of largest size. A coupling is the size of eQVzz/h, for the isotope's tabulated quadrupole moment Q (Stone, IAEA, INDC(NDS)-0833, 2021). A site's number counts its element's sites in the structure's order.", "The remaining notes are on the crystal's structure and ground state.", "The gap of a halide in r²SCAN is typically 25 to 35% too narrow, by our tests."], "structure": {"cell": {"a": 8.262, "b": 5.328, "c": 7.844, "beta": 93.56}, "sites": [["K", "2a", 0, 0, 0], ["Be", "4i", 0.3693, 0, 0.7169], ["Sc", "2c", 0, 0, 0.5], ["F", "4i", 0.2377, 0, 0.5629], ["F", "4i", 0.3058, 0, 0.8884], ["F", "8j", 0.0239, 0.2604, 0.3154]], "relaxed_in": "r²SCAN", "starting_structure": "a calculated one from the Alexandria database"}, "values": {"sites": {"K": {"Vzz_1e21_V_per_m2": -1.91, "asymmetry": 0.01, "isotope": "39K", "quadrupole_coupling_size_MHz": 2.79, "highest_NQR_line_MHz": 1.39}, "Be": {"Vzz_1e21_V_per_m2": -0.45, "asymmetry": 0.08, "isotope": "9Be", "quadrupole_coupling_size_MHz": 0.581, "highest_NQR_line_MHz": 0.291}, "Sc": {"Vzz_1e21_V_per_m2": -1.53, "asymmetry": 0.46, "Vzz_axis": "at 26° to its shortest bond (to F)", "isotope": "45Sc", "quadrupole_coupling_size_MHz": 8.13, "highest_NQR_line_MHz": 1.7}, "F1": {"Vzz_1e21_V_per_m2": 7.48, "asymmetry": 0.21}, "F2": {"Vzz_1e21_V_per_m2": 5.19, "asymmetry": 0.08}, "F3": {"Vzz_1e21_V_per_m2": 6.81, "asymmetry": 0.22}}}, "ground_state": {"method": "r²SCAN", "program": "dft", "energy_above_hull_meV_per_atom": 27, "magnetic_order": "none"}, "run_times": {"this_property": ["r²SCAN single point with electric field gradients (12 atoms, 240 k-points): 23 s on 4 vCPUs (Intel Xeon)."]}}